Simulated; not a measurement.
{"formula": "RuAl12", "space_group": "Im-3", "property": "plasma frequency and Fermi velocity", "method": {"name": "r²SCAN", "program": "The DFT code and BoltzTraP2 26.3.1", "known_error": "In our tests on 28 metals, its plasma frequencies missed the measured ones by 13% in the median and were mostly too high, most of all in the magnets Fe and FeSn, at 1.7 and 2.6 times the measured."}, "notes": ["BoltzTraP2 interpolated the bands from 396 irreducible k-points. The sums over the Fermi surface are at 300 K, without spin–orbit coupling. The plasma frequency is Drude's, unscreened. All electrons are taken to have one mean free path λ, which isn't calculated. Correlations that make electrons heavier are left out."], "values": {"plasma_frequency_eV": 5.27, "rms_fermi_velocity_1e5_m_per_s": 8.29, "resistivity_times_mean_free_path_1e-16_ohm_m2": 16.2}, "structure": {"cell": {"a": 7.465}, "sites": [["Ru", "2a", 0, 0, 0], ["Al", "24g", 0, 0.1896, 0.307]], "relaxed_in": "r²SCAN", "starting_structure": "a calculated one from the Alexandria database"}, "ground_state": {"method": "r²SCAN", "program": "dft", "energy_above_hull_meV_per_atom": 5, "magnetic_order": "none"}, "run_times": {"this_property": ["r²SCAN single point with band energies, 2 runs (13 atoms, 6×6×6 k-mesh): 7 s (bands at 24 k-points) and 9 s (bands at 61 k-points) on 4 vCPUs.", "r²SCAN single point with band energies, 5 runs (13 atoms, 6×6×6 k-mesh): from 6 s (bands at 148 k-points) to 10 s (bands at 396 k-points) on 16 vCPUs (AMD EPYC), summing to 41 s.", "BoltzTraP2, band interpolation and Boltzmann transport, 4 runs (13 atoms, 5 bands): from 8 s (24 irreducible k-points) to 13 s (148 irreducible k-points) on 4 vCPUs (AMD EPYC), summing to 43 s.", "Together these used 15 vCPU-minutes."]}}